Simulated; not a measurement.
{"formula": "NbPdPt", "space_group": "Cmcm", "property": "electric field gradients and quadrupole couplings", "method": {"name": "r²SCAN", "program": "our DFT code", "known_error": "These runs use's own PAW data, which differ from the ground state's."}, "notes": ["The gradients are for atoms at rest. Vzz is the tensor's principal value of largest size. A coupling is the size of eQVzz/h, for the isotope's tabulated quadrupole moment Q (Stone, IAEA, INDC(NDS)-0833, 2021).", "Spin–orbit coupling is left out, which can move the gradients at and beside Pt. In our tests it moved some heavy elements' by next to nothing, and Bi's in Bi₂Se₃ by over half.", "We haven't compared a gradient at Pt with measurement, so the known error doesn't cover it."], "caution": "Some of these results are doubtful; see the notes after them.", "structure": {"cell": {"a": 2.801, "b": 14.705, "c": 4.56}, "sites": [["Nb", "4c", 0, 0.1119, 0.25], ["Pd", "4c", 0, 0.7769, 0.25], ["Pt", "4c", 0, 0.4455, 0.25]], "relaxed_in": "r²SCAN", "starting_structure": "a calculated one from the Open Quantum Materials Database"}, "values": {"sites": {"Nb": {"Vzz_1e21_V_per_m2": 2.89, "asymmetry": 0.63, "isotope": "93Nb", "quadrupole_coupling_size_MHz": 22.4, "highest_NQR_line_MHz": 3.61}, "Pd": {"Vzz_1e21_V_per_m2": -4.51, "asymmetry": 0.94, "isotope": "105Pd", "quadrupole_coupling_size_MHz": 72.0, "highest_NQR_line_MHz": 19.3}, "Pt": {"Vzz_1e21_V_per_m2": 8.41, "asymmetry": 0.58, "Vzz_axis": "along b"}}}, "ground_state": {"method": "r²SCAN", "program": "our DFT code", "energy_above_hull_meV_per_atom": 0, "magnetic_order": "none"}, "notes_on_the_results": {"notes": ["By Löwdin's projections in our DFT code, Pt's d orbitals hold 8.86 electrons, and dxy + dx²−y² − (dxz + dyz)/2 − dz² is −0.03, with z along the axis of Vzz. These counts move charge from anions to cations, so they compare only between sites with like neighbours, and to about 0.03 electron. A positive imbalance makes Vzz more positive, but uneven p orbitals, which aren't counted, often outweigh it.", "The gradient at Pd and Pt is what is left of large parts that cancel. In our repeats of gradients over 0.3 × 10²¹ V/m² that passed our other checks, our DFT code's and VASP's sizes differed by over a quarter at 3 of 36 sites of Pd.", "At Nb and Pd, a coarser mesh of k-points may change the gradient by up to a quarter, or by 0.04 × 10²¹ V/m² where it is small.", "Where the asymmetry is near 1, Vzz's sign and axis say little."]}, "run_times": {"this_property": ["Our DFT code, r²SCAN single point with electric field gradients (6 atoms, 4,160 k-points): 72 s on 4 vCPUs (Intel Xeon).", "Our DFT code, r²SCAN single point with electric field gradients on a coarser k-mesh as a check (6 atoms, 2,000 k-points): 55 s on 4 vCPUs (Intel Xeon).", "Our DFT code, r²SCAN single point (6 atoms, 972 k-points): 26 s on 4 vCPUs (AMD EPYC).", "Together these used 10 vCPU-minutes."]}}